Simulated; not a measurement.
{"formula": "GdCrSeO6", "space_group": "P-31c", "property": "refractive index and optical absorption", "method": {"name": "r²SCAN+U by independent particles, moved to HSE06's gap, without excitons, local fields, phonons or spin–orbit coupling", "program": "dft", "known_error": "We have no test on magnets, and in our tests on 54 other crystals with direct gaps over 1.2 eV, it missed the refractive index measured below the gap by 3% on average."}, "notes": ["In a magnet one shift for all transitions is crude, and those within an ion's own shell, which colour many such crystals, are missing. r²SCAN+U misplaces the f levels of Gd, so the transitions from or to them are unreliable.", "The onsets share the error of HSE06's gap. In our tests on 44 magnetic insulators of 3d metals, HSE06 missed the measured gap, mostly an edge of absorption, by 0.7 eV on average, and was usually too wide.", "The remaining notes are on the crystal's structure and ground state.", "In our tests on oxides, the gap in r²SCAN with a U missed measured ones by 0.5 eV on average, and was about as often too wide as too narrow.", "r²SCAN+U can choose the wrong magnetic order, or give one to a crystal that really has none."], "caution": "Some of these results are doubtful; see the notes after them.", "structure": {"cell": {"a": 4.985, "c": 9.812}, "sites": [["Gd", "2b", 0, 0, 0], ["Cr", "2c", "1/3", "2/3", 0.25], ["Se", "2d", "2/3", "1/3", 0.25], ["O", "12i", 0.0248, 0.3813, 0.6453]], "relaxed_in": "r²SCAN+U (U = 1 eV on Cr)", "starting_structure": "a calculated one from the Open Quantum Materials Database"}, "values": {"refractive_index_at_long_wavelengths": 2.01, "electronic_permittivity": 4.03, "refractive_index_at_589_nm": 2.05, "refractive_index_at_589_nm_by_polarisation": {"across c": 2.08, "along c": 1.98}, "birefringence_at_long_wavelengths": 0.091, "birefringence_at_589_nm": 0.107, "abbe_number": 32, "onset_of_direct_absorption_at_1_per_μm_eV": 3.92, "onset_above_band_gap_eV": 0.11, "onset_of_direct_absorption_at_10_per_μm_eV": 4.2, "direct_absorption_at_589_nm_per_μm": 0, "efficiency_of_an_ideal_solar_cell_0.5_μm_thick_by_direct_absorption_percent": 0.1}, "ground_state": {"method": "r²SCAN+U", "program": "dft", "energy_above_hull_meV_per_atom": 42, "magnetic_order": "antiferromagnetic"}, "notes_on_the_results": {"notes": ["Every transition is moved up by 1.35 eV, which makes the least direct gap 3.80 eV, as in HSE06. That is also its band gap.", "The transition across r²SCAN+U's least direct gap is weak: its Kane energy 2|p|²/m is 0.04 eV, as a mean over polarisations (0.06 across c and 0.00 along c). The first transition at that point whose mean Kane energy is 1 eV or more lies 2.60 eV higher.", "Some polarisation reaches 1 per μm at 3.89 eV, and at 4.25 eV all of them do, a spread of 0.36 eV. By axis, it is first reached at 3.89 eV across c and 4.25 eV along c.", "Up to 11 eV, the mean ε₂, smoothed by 0.1 eV, has peaks of 1.2 at 4.4 eV and 4.3 at 8.1 eV.", "The order of its spins splits polarisations that the given structure makes alike, so the spread of the onsets is unsure, and the birefringence may owe something to that order."]}, "run_times": {"this_property": ["HSE06 single point with band energies (36 atoms, 20 k-points, bands at 6 k-points, spin-polarised): 96 s on 16 vCPUs (AMD EPYC).", "r²SCAN+U single point with independent-particle optics (36 atoms, 128 k-points, 332 bands, k·p interpolation between the k-points, spin-polarised): 4.3 min on 16 vCPUs (AMD EPYC).", "r²SCAN+U single point with independent-particle optics (36 atoms, 128 k-points, 1 k-point for the optics, 117 empty bands, spin-polarised): 81 s on 16 vCPUs (AMD EPYC).", "Together these used 1.9 vCPU-hours."]}}